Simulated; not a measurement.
{"series": "A molecule breaks one of a surface atom's bonds (the etchant: HCl; the proton's relay: none; the atom's end groups: F₃; the atom's bonds to the solid: 1; the earlier steps: 2 × F₂; the kind of bond: one to the solid)", "what_changes": "the surface and its site", "about": "These values are gathered from the members' own records, and the series may have further members that aren't given here. A pair of members is compared in the methods that have both. The methods disagree on it if two put it in opposite orders, each by more than any stated margin, and it's otherwise too close to tell if one is within that margin. Signs are counted likewise. A percentage is null where the mean size is within the margin. Agreement between methods doesn't show that they're right.", "quantities": [{"quantity": "the barrier from the lowest earlier minimum on the surface to the saddle, in eV", "methods_and_checks": [{"for": ["Ge(100)-(2×1), with one F on each dimer atom; site 1; (*Ge)GeF₃; bond to *Ge (a back bond)", "Si(100)-(2×1), with one F on each dimer atom; site 1; (*Si)SiF₃; bond to *Si (a back bond)"], "about": "Plane-wave PAW DFT on slabs in VASP 6.6.1, with no zero-point terms. A learned potential proposed the structures, r²SCAN+rVV10 converged them, and any other method is a single point on those. Where 17 saddles from the same search were set against experiments, mostly for small molecules on silicon and metals, r²SCAN+rVV10's energy from the gas was off by 0.38 eV on average (70% of their mean size), and too low in 16. Against seven measured activation energies of eliminations from silanes, halodisilanes and germanes in the gas, r²SCAN+rVV10 with zero-point terms was off by 0.18 eV on average (8%), and missed our mark on the changes between like reactions (0.28 eV off, or about 100% of their mean size). On those molecules ωB97M-V (7%) and CCSD(T) (5%) met our marks. The highest step of one atom's removal didn't predict the measured activation energies of eight whole etches of Si and SiO₂, and missed our mark. Three of those, all by halogens or their atoms, had a stage for which no path to a stable product was found, and the other five were off by 0.8 eV on average (about 80%). These checks, and any counts of repeated searches, are from calculations in our DFT code, another code. The quickest 26 of 28 steps that were searched afresh in both codes had the same sort of outcome, though in one a search found only a part of the path. Their r²SCAN+rVV10 barriers and other energies differed by a mean 0.018 eV (under 2%), and by at most 0.05 eV but for two reaction energies (0.13 and 0.28 eV), whose searches probably found different products. The other 2 weren't compared. RPBE has no dispersion term, so can put a state that dispersion binds, as it does a large adsorbed molecule, far too high. The methods' agreement is therefore also counted without it. A value “on a cluster” is a hybrid's on the slab, corrected to the named method on a cluster that is cut from it, and so isn't independent of that hybrid's."}, {"for": ["Ge(110), with one F on each top Ge atom; site 1; (*Ge)GeF₃; bond to *Ge (a back bond)", "Si(110), with one F on each top Si atom; site 1; (*Si)SiF₃; bond to *Si (a back bond)", "Si(111), with one F on each top Si atom; site 1; (*Si)SiF₃; bond to *Si (a back bond)"], "about": "Plane-wave PAW DFT on slabs in VASP 6.6.1, with no zero-point terms. A learned potential proposed the structures, r²SCAN+rVV10 converged them, and any other method is a single point on those. Where 17 saddles from the same search were set against experiments, mostly for small molecules on silicon and metals, r²SCAN+rVV10's energy from the gas was off by 0.38 eV on average (70% of their mean size), and too low in 16. Against seven measured activation energies of eliminations from silanes, halodisilanes and germanes in the gas, r²SCAN+rVV10 with zero-point terms was off by 0.18 eV on average (8%), and missed our mark on the changes between like reactions (0.28 eV off, or about 100% of their mean size). On those molecules ωB97M-V (7%) and CCSD(T) (5%) met our marks. The highest step of one atom's removal didn't predict the measured activation energies of eight whole etches of Si and SiO₂, and missed our mark. Three of those, all by halogens or their atoms, had a stage for which no path to a stable product was found, and the other five were off by 0.8 eV on average (about 80%). These checks, and any counts of repeated searches, are from calculations in our DFT code, another code. The quickest 26 of 28 steps that were searched afresh in both codes had the same sort of outcome, though in one a search found only a part of the path. Their r²SCAN+rVV10 barriers and other energies differed by a mean 0.018 eV (under 2%), and by at most 0.05 eV but for two reaction energies (0.13 and 0.28 eV), whose searches probably found different products. The other 2 weren't compared. RPBE has no dispersion term, so can put a state that dispersion binds, as it does a large adsorbed molecule, far too high. The methods' agreement is therefore also counted without it."}], "members": [{"member": "Ge(100)-(2×1), with one F on each dimer atom; site 1; (*Ge)GeF₃; bond to *Ge (a back bond)", "note": "Other bonds changed too, so its value isn't this step's. Earlier steps left its group in a pit, and the value includes the relief of any strain there."}, {"member": "Ge(110), with one F on each top Ge atom; site 1; (*Ge)GeF₃; bond to *Ge (a back bond)", "note": "No path was found. Earlier steps left its group in a pit, and the value includes the relief of any strain there."}, {"member": "Si(100)-(2×1), with one F on each dimer atom; site 1; (*Si)SiF₃; bond to *Si (a back bond)", "note": "Earlier steps left its group in a pit, and the value includes the relief of any strain there.", "r²SCAN+rVV10": 1.65, "CCSD(T) on a cluster": 2.03, "HSE06-D3(BJ)": 1.82, "rev-vdW-DF2": 1.57, "RPBE": 2.0, "ωB97M-V on a cluster": 1.97}, {"member": "Si(110), with one F on each top Si atom; site 1; (*Si)SiF₃; bond to *Si (a back bond)", "note": "No path was found. Earlier steps left its group in a pit, and the value includes the relief of any strain there."}, {"member": "Si(111), with one F on each top Si atom; site 1; (*Si)SiF₃; bond to *Si (a back bond)", "note": "Its own record lists a doubt. In the surface before the step F74 lies 2.4 Å under Si46, where it may not get directly from the gas. Earlier steps left its group in a pit, and the value includes the relief of any strain there. The surface after the step has H78 on the far side of Si43 from the bond that parted.", "r²SCAN+rVV10": 1.57, "HSE06-D3(BJ)": 1.75, "rev-vdW-DF2": 1.46, "RPBE": 1.83}], "agreement": {"margin": 0.03, "all methods but CCSD(T) on a cluster and RPBE and ωB97M-V on a cluster": {"on_each_member's_sign": {"agree": 2, "disagree": 0}, "on_each_pair's_order": {"agree": 1, "disagree": 0}}, "all methods": {"on_each_member's_sign": {"agree": 2, "disagree": 0}, "on_each_pair's_order": {"agree": 1, "disagree": 0}}, "HSE06-D3(BJ) against r²SCAN+rVV10": {"on_each_member's_sign": {"agree": 2, "disagree": 0}, "on_each_pair's_order": {"agree": 1, "disagree": 0}, "mean_difference": 0.175, "mean_absolute_difference_as_percent_of_the_mean_size": 10.9, "mean_absolute_difference_in_changes_between_members_as_percent_of_their_mean_size": 12.5}, "rev-vdW-DF2 against r²SCAN+rVV10": {"on_each_member's_sign": {"agree": 2, "disagree": 0}, "on_each_pair's_order": {"agree": 1, "disagree": 0}, "mean_difference": -0.095, "mean_absolute_difference_as_percent_of_the_mean_size": 5.9, "mean_absolute_difference_in_changes_between_members_as_percent_of_their_mean_size": 37.5}, "RPBE against r²SCAN+rVV10": {"on_each_member's_sign": {"agree": 2, "disagree": 0}, "on_each_pair's_order": {"agree": 1, "disagree": 0}, "mean_difference": 0.305, "mean_absolute_difference_as_percent_of_the_mean_size": 18.9, "mean_absolute_difference_in_changes_between_members_as_percent_of_their_mean_size": 112.5}}}, {"quantity": "the largest rise on the whole way from the reactants to the products, any desorption included, in eV", "methods_and_checks": [{"for": ["Ge(100)-(2×1), with one F on each dimer atom; site 1; (*Ge)GeF₃; bond to *Ge (a back bond)", "Si(100)-(2×1), with one F on each dimer atom; site 1; (*Si)SiF₃; bond to *Si (a back bond)"], "about": "Plane-wave PAW DFT on slabs in VASP 6.6.1, with no zero-point terms. A learned potential proposed the structures, r²SCAN+rVV10 converged them, and any other method is a single point on those. Where 17 saddles from the same search were set against experiments, mostly for small molecules on silicon and metals, r²SCAN+rVV10's energy from the gas was off by 0.38 eV on average (70% of their mean size), and too low in 16. Against seven measured activation energies of eliminations from silanes, halodisilanes and germanes in the gas, r²SCAN+rVV10 with zero-point terms was off by 0.18 eV on average (8%), and missed our mark on the changes between like reactions (0.28 eV off, or about 100% of their mean size). On those molecules ωB97M-V (7%) and CCSD(T) (5%) met our marks. The highest step of one atom's removal didn't predict the measured activation energies of eight whole etches of Si and SiO₂, and missed our mark. Three of those, all by halogens or their atoms, had a stage for which no path to a stable product was found, and the other five were off by 0.8 eV on average (about 80%). These checks, and any counts of repeated searches, are from calculations in our DFT code, another code. The quickest 26 of 28 steps that were searched afresh in both codes had the same sort of outcome, though in one a search found only a part of the path. Their r²SCAN+rVV10 barriers and other energies differed by a mean 0.018 eV (under 2%), and by at most 0.05 eV but for two reaction energies (0.13 and 0.28 eV), whose searches probably found different products. The other 2 weren't compared. RPBE has no dispersion term, so can put a state that dispersion binds, as it does a large adsorbed molecule, far too high. The methods' agreement is therefore also counted without it. A value “on a cluster” is a hybrid's on the slab, corrected to the named method on a cluster that is cut from it, and so isn't independent of that hybrid's."}, {"for": ["Ge(110), with one F on each top Ge atom; site 1; (*Ge)GeF₃; bond to *Ge (a back bond)", "Si(110), with one F on each top Si atom; site 1; (*Si)SiF₃; bond to *Si (a back bond)", "Si(111), with one F on each top Si atom; site 1; (*Si)SiF₃; bond to *Si (a back bond)"], "about": "Plane-wave PAW DFT on slabs in VASP 6.6.1, with no zero-point terms. A learned potential proposed the structures, r²SCAN+rVV10 converged them, and any other method is a single point on those. Where 17 saddles from the same search were set against experiments, mostly for small molecules on silicon and metals, r²SCAN+rVV10's energy from the gas was off by 0.38 eV on average (70% of their mean size), and too low in 16. Against seven measured activation energies of eliminations from silanes, halodisilanes and germanes in the gas, r²SCAN+rVV10 with zero-point terms was off by 0.18 eV on average (8%), and missed our mark on the changes between like reactions (0.28 eV off, or about 100% of their mean size). On those molecules ωB97M-V (7%) and CCSD(T) (5%) met our marks. The highest step of one atom's removal didn't predict the measured activation energies of eight whole etches of Si and SiO₂, and missed our mark. Three of those, all by halogens or their atoms, had a stage for which no path to a stable product was found, and the other five were off by 0.8 eV on average (about 80%). These checks, and any counts of repeated searches, are from calculations in our DFT code, another code. The quickest 26 of 28 steps that were searched afresh in both codes had the same sort of outcome, though in one a search found only a part of the path. Their r²SCAN+rVV10 barriers and other energies differed by a mean 0.018 eV (under 2%), and by at most 0.05 eV but for two reaction energies (0.13 and 0.28 eV), whose searches probably found different products. The other 2 weren't compared. RPBE has no dispersion term, so can put a state that dispersion binds, as it does a large adsorbed molecule, far too high. The methods' agreement is therefore also counted without it."}], "members": [{"member": "Ge(100)-(2×1), with one F on each dimer atom; site 1; (*Ge)GeF₃; bond to *Ge (a back bond)", "note": "Other bonds changed too, so its value isn't this step's. Earlier steps left its group in a pit, and the value includes the relief of any strain there."}, {"member": "Ge(110), with one F on each top Ge atom; site 1; (*Ge)GeF₃; bond to *Ge (a back bond)", "note": "No path was found. Earlier steps left its group in a pit, and the value includes the relief of any strain there."}, {"member": "Si(100)-(2×1), with one F on each dimer atom; site 1; (*Si)SiF₃; bond to *Si (a back bond)", "note": "Earlier steps left its group in a pit, and the value includes the relief of any strain there.", "r²SCAN+rVV10": 1.65, "CCSD(T) on a cluster": 2.03, "HSE06-D3(BJ)": 1.82, "rev-vdW-DF2": 1.57, "RPBE": 2.13, "ωB97M-V on a cluster": 1.97}, {"member": "Si(110), with one F on each top Si atom; site 1; (*Si)SiF₃; bond to *Si (a back bond)", "note": "No path was found. Earlier steps left its group in a pit, and the value includes the relief of any strain there."}, {"member": "Si(111), with one F on each top Si atom; site 1; (*Si)SiF₃; bond to *Si (a back bond)", "note": "Its own record lists a doubt. In the surface before the step F74 lies 2.4 Å under Si46, where it may not get directly from the gas. Earlier steps left its group in a pit, and the value includes the relief of any strain there. The surface after the step has H78 on the far side of Si43 from the bond that parted.", "r²SCAN+rVV10": 1.57, "HSE06-D3(BJ)": 1.75, "rev-vdW-DF2": 1.46, "RPBE": 2.13}], "agreement": {"margin": 0.03, "all methods but CCSD(T) on a cluster and RPBE and ωB97M-V on a cluster": {"on_each_member's_sign": {"agree": 2, "disagree": 0}, "on_each_pair's_order": {"agree": 1, "disagree": 0}}, "all methods": {"on_each_member's_sign": {"agree": 2, "disagree": 0}, "on_each_pair's_order": {"agree": 0, "disagree": 0, "too_close_to_tell": 1}}, "HSE06-D3(BJ) against r²SCAN+rVV10": {"on_each_member's_sign": {"agree": 2, "disagree": 0}, "on_each_pair's_order": {"agree": 1, "disagree": 0}, "mean_difference": 0.175, "mean_absolute_difference_as_percent_of_the_mean_size": 10.9, "mean_absolute_difference_in_changes_between_members_as_percent_of_their_mean_size": 12.5}, "rev-vdW-DF2 against r²SCAN+rVV10": {"on_each_member's_sign": {"agree": 2, "disagree": 0}, "on_each_pair's_order": {"agree": 1, "disagree": 0}, "mean_difference": -0.095, "mean_absolute_difference_as_percent_of_the_mean_size": 5.9, "mean_absolute_difference_in_changes_between_members_as_percent_of_their_mean_size": 37.5}, "RPBE against r²SCAN+rVV10": {"on_each_member's_sign": {"agree": 2, "disagree": 0}, "on_each_pair's_order": {"agree": 0, "disagree": 0, "too_close_to_tell": 1}, "mean_difference": 0.52, "mean_absolute_difference_as_percent_of_the_mean_size": 32.3, "mean_absolute_difference_in_changes_between_members_as_percent_of_their_mean_size": 100.0}}}, {"quantity": "the saddle's energy from the gas, in eV", "methods_and_checks": [{"for": ["Ge(100)-(2×1), with one F on each dimer atom; site 1; (*Ge)GeF₃; bond to *Ge (a back bond)", "Si(100)-(2×1), with one F on each dimer atom; site 1; (*Si)SiF₃; bond to *Si (a back bond)"], "about": "Plane-wave PAW DFT on slabs in VASP 6.6.1, with no zero-point terms. A learned potential proposed the structures, r²SCAN+rVV10 converged them, and any other method is a single point on those. Where 17 saddles from the same search were set against experiments, mostly for small molecules on silicon and metals, r²SCAN+rVV10's energy from the gas was off by 0.38 eV on average (70% of their mean size), and too low in 16. Against seven measured activation energies of eliminations from silanes, halodisilanes and germanes in the gas, r²SCAN+rVV10 with zero-point terms was off by 0.18 eV on average (8%), and missed our mark on the changes between like reactions (0.28 eV off, or about 100% of their mean size). On those molecules ωB97M-V (7%) and CCSD(T) (5%) met our marks. The highest step of one atom's removal didn't predict the measured activation energies of eight whole etches of Si and SiO₂, and missed our mark. Three of those, all by halogens or their atoms, had a stage for which no path to a stable product was found, and the other five were off by 0.8 eV on average (about 80%). These checks, and any counts of repeated searches, are from calculations in our DFT code, another code. The quickest 26 of 28 steps that were searched afresh in both codes had the same sort of outcome, though in one a search found only a part of the path. Their r²SCAN+rVV10 barriers and other energies differed by a mean 0.018 eV (under 2%), and by at most 0.05 eV but for two reaction energies (0.13 and 0.28 eV), whose searches probably found different products. The other 2 weren't compared. RPBE has no dispersion term, so can put a state that dispersion binds, as it does a large adsorbed molecule, far too high. The methods' agreement is therefore also counted without it. A value “on a cluster” is a hybrid's on the slab, corrected to the named method on a cluster that is cut from it, and so isn't independent of that hybrid's."}, {"for": ["Ge(110), with one F on each top Ge atom; site 1; (*Ge)GeF₃; bond to *Ge (a back bond)", "Si(110), with one F on each top Si atom; site 1; (*Si)SiF₃; bond to *Si (a back bond)", "Si(111), with one F on each top Si atom; site 1; (*Si)SiF₃; bond to *Si (a back bond)"], "about": "Plane-wave PAW DFT on slabs in VASP 6.6.1, with no zero-point terms. A learned potential proposed the structures, r²SCAN+rVV10 converged them, and any other method is a single point on those. Where 17 saddles from the same search were set against experiments, mostly for small molecules on silicon and metals, r²SCAN+rVV10's energy from the gas was off by 0.38 eV on average (70% of their mean size), and too low in 16. Against seven measured activation energies of eliminations from silanes, halodisilanes and germanes in the gas, r²SCAN+rVV10 with zero-point terms was off by 0.18 eV on average (8%), and missed our mark on the changes between like reactions (0.28 eV off, or about 100% of their mean size). On those molecules ωB97M-V (7%) and CCSD(T) (5%) met our marks. The highest step of one atom's removal didn't predict the measured activation energies of eight whole etches of Si and SiO₂, and missed our mark. Three of those, all by halogens or their atoms, had a stage for which no path to a stable product was found, and the other five were off by 0.8 eV on average (about 80%). These checks, and any counts of repeated searches, are from calculations in our DFT code, another code. The quickest 26 of 28 steps that were searched afresh in both codes had the same sort of outcome, though in one a search found only a part of the path. Their r²SCAN+rVV10 barriers and other energies differed by a mean 0.018 eV (under 2%), and by at most 0.05 eV but for two reaction energies (0.13 and 0.28 eV), whose searches probably found different products. The other 2 weren't compared. RPBE has no dispersion term, so can put a state that dispersion binds, as it does a large adsorbed molecule, far too high. The methods' agreement is therefore also counted without it."}], "members": [{"member": "Ge(100)-(2×1), with one F on each dimer atom; site 1; (*Ge)GeF₃; bond to *Ge (a back bond)", "note": "Other bonds changed too, so its value isn't this step's. Earlier steps left its group in a pit, and the value includes the relief of any strain there."}, {"member": "Ge(110), with one F on each top Ge atom; site 1; (*Ge)GeF₃; bond to *Ge (a back bond)", "note": "No path was found. Earlier steps left its group in a pit, and the value includes the relief of any strain there."}, {"member": "Si(100)-(2×1), with one F on each dimer atom; site 1; (*Si)SiF₃; bond to *Si (a back bond)", "note": "Earlier steps left its group in a pit, and the value includes the relief of any strain there.", "r²SCAN+rVV10": 1.49, "CCSD(T) on a cluster": 1.9, "HSE06-D3(BJ)": 1.68, "rev-vdW-DF2": 1.43, "RPBE": 2.13, "ωB97M-V on a cluster": 1.84}, {"member": "Si(110), with one F on each top Si atom; site 1; (*Si)SiF₃; bond to *Si (a back bond)", "note": "No path was found. Earlier steps left its group in a pit, and the value includes the relief of any strain there."}, {"member": "Si(111), with one F on each top Si atom; site 1; (*Si)SiF₃; bond to *Si (a back bond)", "note": "Its own record lists a doubt. In the surface before the step F74 lies 2.4 Å under Si46, where it may not get directly from the gas. Earlier steps left its group in a pit, and the value includes the relief of any strain there. The surface after the step has H78 on the far side of Si43 from the bond that parted.", "r²SCAN+rVV10": 1.45, "HSE06-D3(BJ)": 1.68, "rev-vdW-DF2": 1.36, "RPBE": 2.13}], "agreement": {"margin": 0.03, "all methods but CCSD(T) on a cluster and RPBE and ωB97M-V on a cluster": {"on_each_member's_sign": {"agree": 2, "disagree": 0}, "on_each_pair's_order": {"agree": 0, "disagree": 0, "too_close_to_tell": 1}}, "all methods": {"on_each_member's_sign": {"agree": 2, "disagree": 0}, "on_each_pair's_order": {"agree": 0, "disagree": 0, "too_close_to_tell": 1}}, "HSE06-D3(BJ) against r²SCAN+rVV10": {"on_each_member's_sign": {"agree": 2, "disagree": 0}, "on_each_pair's_order": {"agree": 0, "disagree": 0, "too_close_to_tell": 1}, "mean_difference": 0.21, "mean_absolute_difference_as_percent_of_the_mean_size": 14.3, "mean_absolute_difference_in_changes_between_members_as_percent_of_their_mean_size": 100.0}, "rev-vdW-DF2 against r²SCAN+rVV10": {"on_each_member's_sign": {"agree": 2, "disagree": 0}, "on_each_pair's_order": {"agree": 1, "disagree": 0}, "mean_difference": -0.075, "mean_absolute_difference_as_percent_of_the_mean_size": 5.1, "mean_absolute_difference_in_changes_between_members_as_percent_of_their_mean_size": 75.0}, "RPBE against r²SCAN+rVV10": {"on_each_member's_sign": {"agree": 2, "disagree": 0}, "on_each_pair's_order": {"agree": 0, "disagree": 0, "too_close_to_tell": 1}, "mean_difference": 0.66, "mean_absolute_difference_as_percent_of_the_mean_size": 44.9, "mean_absolute_difference_in_changes_between_members_as_percent_of_their_mean_size": 100.0}}}, {"quantity": "the adsorption energy, in eV", "methods_and_checks": [{"for": ["Ge(100)-(2×1), with one F on each dimer atom; site 1; (*Ge)GeF₃; bond to *Ge (a back bond)", "Si(100)-(2×1), with one F on each dimer atom; site 1; (*Si)SiF₃; bond to *Si (a back bond)"], "about": "Plane-wave PAW DFT on slabs in VASP 6.6.1, with no zero-point terms. A learned potential proposed the structures, r²SCAN+rVV10 converged them, and any other method is a single point on those. Where 17 saddles from the same search were set against experiments, mostly for small molecules on silicon and metals, r²SCAN+rVV10's energy from the gas was off by 0.38 eV on average (70% of their mean size), and too low in 16. Against seven measured activation energies of eliminations from silanes, halodisilanes and germanes in the gas, r²SCAN+rVV10 with zero-point terms was off by 0.18 eV on average (8%), and missed our mark on the changes between like reactions (0.28 eV off, or about 100% of their mean size). On those molecules ωB97M-V (7%) and CCSD(T) (5%) met our marks. The highest step of one atom's removal didn't predict the measured activation energies of eight whole etches of Si and SiO₂, and missed our mark. Three of those, all by halogens or their atoms, had a stage for which no path to a stable product was found, and the other five were off by 0.8 eV on average (about 80%). These checks, and any counts of repeated searches, are from calculations in our DFT code, another code. The quickest 26 of 28 steps that were searched afresh in both codes had the same sort of outcome, though in one a search found only a part of the path. Their r²SCAN+rVV10 barriers and other energies differed by a mean 0.018 eV (under 2%), and by at most 0.05 eV but for two reaction energies (0.13 and 0.28 eV), whose searches probably found different products. The other 2 weren't compared. RPBE has no dispersion term, so can put a state that dispersion binds, as it does a large adsorbed molecule, far too high. The methods' agreement is therefore also counted without it. A value “on a cluster” is a hybrid's on the slab, corrected to the named method on a cluster that is cut from it, and so isn't independent of that hybrid's."}, {"for": ["Ge(110), with one F on each top Ge atom; site 1; (*Ge)GeF₃; bond to *Ge (a back bond)", "Si(110), with one F on each top Si atom; site 1; (*Si)SiF₃; bond to *Si (a back bond)", "Si(111), with one F on each top Si atom; site 1; (*Si)SiF₃; bond to *Si (a back bond)"], "about": "Plane-wave PAW DFT on slabs in VASP 6.6.1, with no zero-point terms. A learned potential proposed the structures, r²SCAN+rVV10 converged them, and any other method is a single point on those. Where 17 saddles from the same search were set against experiments, mostly for small molecules on silicon and metals, r²SCAN+rVV10's energy from the gas was off by 0.38 eV on average (70% of their mean size), and too low in 16. Against seven measured activation energies of eliminations from silanes, halodisilanes and germanes in the gas, r²SCAN+rVV10 with zero-point terms was off by 0.18 eV on average (8%), and missed our mark on the changes between like reactions (0.28 eV off, or about 100% of their mean size). On those molecules ωB97M-V (7%) and CCSD(T) (5%) met our marks. The highest step of one atom's removal didn't predict the measured activation energies of eight whole etches of Si and SiO₂, and missed our mark. Three of those, all by halogens or their atoms, had a stage for which no path to a stable product was found, and the other five were off by 0.8 eV on average (about 80%). These checks, and any counts of repeated searches, are from calculations in our DFT code, another code. The quickest 26 of 28 steps that were searched afresh in both codes had the same sort of outcome, though in one a search found only a part of the path. Their r²SCAN+rVV10 barriers and other energies differed by a mean 0.018 eV (under 2%), and by at most 0.05 eV but for two reaction energies (0.13 and 0.28 eV), whose searches probably found different products. The other 2 weren't compared. RPBE has no dispersion term, so can put a state that dispersion binds, as it does a large adsorbed molecule, far too high. The methods' agreement is therefore also counted without it."}], "members": [{"member": "Ge(100)-(2×1), with one F on each dimer atom; site 1; (*Ge)GeF₃; bond to *Ge (a back bond)", "note": "Its own record lists a doubt. Earlier steps left its group in a pit, and the value includes the relief of any strain there.", "r²SCAN+rVV10": -0.41, "HSE06-D3(BJ)": -0.34, "rev-vdW-DF2": -0.36, "RPBE": 0.23, "ωB97M-V on a cluster": -0.34}, {"member": "Ge(110), with one F on each top Ge atom; site 1; (*Ge)GeF₃; bond to *Ge (a back bond)", "note": "Earlier steps left its group in a pit, and the value includes the relief of any strain there.", "r²SCAN+rVV10": -0.4, "HSE06-D3(BJ)": -0.32, "rev-vdW-DF2": -0.35, "RPBE": 0.05}, {"member": "Si(100)-(2×1), with one F on each dimer atom; site 1; (*Si)SiF₃; bond to *Si (a back bond)", "note": "Earlier steps left its group in a pit, and the value includes the relief of any strain there.", "r²SCAN+rVV10": -0.16, "CCSD(T) on a cluster": -0.13, "HSE06-D3(BJ)": -0.15, "rev-vdW-DF2": -0.13, "RPBE": 0.13, "ωB97M-V on a cluster": -0.13}, {"member": "Si(110), with one F on each top Si atom; site 1; (*Si)SiF₃; bond to *Si (a back bond)", "note": "Earlier steps left its group in a pit, and the value includes the relief of any strain there.", "r²SCAN+rVV10": -0.24, "HSE06-D3(BJ)": -0.2, "rev-vdW-DF2": -0.21, "RPBE": 0.1}, {"member": "Si(111), with one F on each top Si atom; site 1; (*Si)SiF₃; bond to *Si (a back bond)", "note": "Its own record lists a doubt. In the surface before the step F74 lies 2.4 Å under Si46, where it may not get directly from the gas. Earlier steps left its group in a pit, and the value includes the relief of any strain there. The surface after the step has H78 on the far side of Si43 from the bond that parted.", "r²SCAN+rVV10": -0.12, "HSE06-D3(BJ)": -0.07, "rev-vdW-DF2": -0.09, "RPBE": 0.3}], "agreement": {"margin": 0.03, "all methods but RPBE and ωB97M-V on a cluster and CCSD(T) on a cluster": {"on_each_member's_sign": {"agree": 5, "disagree": 0}, "on_each_pair's_order": {"agree": 9, "disagree": 0, "too_close_to_tell": 1}}, "all methods": {"on_each_member's_sign": {"agree": 0, "disagree": 5}, "on_each_pair's_order": {"agree": 6, "disagree": 2, "too_close_to_tell": 2}}, "HSE06-D3(BJ) against r²SCAN+rVV10": {"on_each_member's_sign": {"agree": 5, "disagree": 0}, "on_each_pair's_order": {"agree": 9, "disagree": 0, "too_close_to_tell": 1}, "mean_difference": 0.05, "mean_absolute_difference_as_percent_of_the_mean_size": 18.8, "mean_absolute_difference_in_changes_between_members_as_percent_of_their_mean_size": 20.7}, "rev-vdW-DF2 against r²SCAN+rVV10": {"on_each_member's_sign": {"agree": 5, "disagree": 0}, "on_each_pair's_order": {"agree": 9, "disagree": 0, "too_close_to_tell": 1}, "mean_difference": 0.038, "mean_absolute_difference_as_percent_of_the_mean_size": 14.3, "mean_absolute_difference_in_changes_between_members_as_percent_of_their_mean_size": 7.3}, "RPBE against r²SCAN+rVV10": {"on_each_member's_sign": {"agree": 0, "disagree": 5}, "on_each_pair's_order": {"agree": 6, "disagree": 2, "too_close_to_tell": 2}, "mean_difference": 0.428, "mean_absolute_difference_as_percent_of_the_mean_size": 160.9, "mean_absolute_difference_in_changes_between_members_as_percent_of_their_mean_size": 98.8}, "ωB97M-V on a cluster against r²SCAN+rVV10": {"on_each_member's_sign": {"agree": 2, "disagree": 0}, "on_each_pair's_order": {"agree": 1, "disagree": 0}, "mean_difference": 0.05, "mean_absolute_difference_as_percent_of_the_mean_size": 17.5, "mean_absolute_difference_in_changes_between_members_as_percent_of_their_mean_size": 16.0}}}, {"quantity": "the reaction energy, in eV", "methods_and_checks": [{"for": ["Ge(100)-(2×1), with one F on each dimer atom; site 1; (*Ge)GeF₃; bond to *Ge (a back bond)", "Si(100)-(2×1), with one F on each dimer atom; site 1; (*Si)SiF₃; bond to *Si (a back bond)"], "about": "Plane-wave PAW DFT on slabs in VASP 6.6.1, with no zero-point terms. A learned potential proposed the structures, r²SCAN+rVV10 converged them, and any other method is a single point on those. Where 17 saddles from the same search were set against experiments, mostly for small molecules on silicon and metals, r²SCAN+rVV10's energy from the gas was off by 0.38 eV on average (70% of their mean size), and too low in 16. Against seven measured activation energies of eliminations from silanes, halodisilanes and germanes in the gas, r²SCAN+rVV10 with zero-point terms was off by 0.18 eV on average (8%), and missed our mark on the changes between like reactions (0.28 eV off, or about 100% of their mean size). On those molecules ωB97M-V (7%) and CCSD(T) (5%) met our marks. The highest step of one atom's removal didn't predict the measured activation energies of eight whole etches of Si and SiO₂, and missed our mark. Three of those, all by halogens or their atoms, had a stage for which no path to a stable product was found, and the other five were off by 0.8 eV on average (about 80%). These checks, and any counts of repeated searches, are from calculations in our DFT code, another code. The quickest 26 of 28 steps that were searched afresh in both codes had the same sort of outcome, though in one a search found only a part of the path. Their r²SCAN+rVV10 barriers and other energies differed by a mean 0.018 eV (under 2%), and by at most 0.05 eV but for two reaction energies (0.13 and 0.28 eV), whose searches probably found different products. The other 2 weren't compared. RPBE has no dispersion term, so can put a state that dispersion binds, as it does a large adsorbed molecule, far too high. The methods' agreement is therefore also counted without it. A value “on a cluster” is a hybrid's on the slab, corrected to the named method on a cluster that is cut from it, and so isn't independent of that hybrid's."}, {"for": ["Ge(110), with one F on each top Ge atom; site 1; (*Ge)GeF₃; bond to *Ge (a back bond)", "Si(110), with one F on each top Si atom; site 1; (*Si)SiF₃; bond to *Si (a back bond)", "Si(111), with one F on each top Si atom; site 1; (*Si)SiF₃; bond to *Si (a back bond)"], "about": "Plane-wave PAW DFT on slabs in VASP 6.6.1, with no zero-point terms. A learned potential proposed the structures, r²SCAN+rVV10 converged them, and any other method is a single point on those. Where 17 saddles from the same search were set against experiments, mostly for small molecules on silicon and metals, r²SCAN+rVV10's energy from the gas was off by 0.38 eV on average (70% of their mean size), and too low in 16. Against seven measured activation energies of eliminations from silanes, halodisilanes and germanes in the gas, r²SCAN+rVV10 with zero-point terms was off by 0.18 eV on average (8%), and missed our mark on the changes between like reactions (0.28 eV off, or about 100% of their mean size). On those molecules ωB97M-V (7%) and CCSD(T) (5%) met our marks. The highest step of one atom's removal didn't predict the measured activation energies of eight whole etches of Si and SiO₂, and missed our mark. Three of those, all by halogens or their atoms, had a stage for which no path to a stable product was found, and the other five were off by 0.8 eV on average (about 80%). These checks, and any counts of repeated searches, are from calculations in our DFT code, another code. The quickest 26 of 28 steps that were searched afresh in both codes had the same sort of outcome, though in one a search found only a part of the path. Their r²SCAN+rVV10 barriers and other energies differed by a mean 0.018 eV (under 2%), and by at most 0.05 eV but for two reaction energies (0.13 and 0.28 eV), whose searches probably found different products. The other 2 weren't compared. RPBE has no dispersion term, so can put a state that dispersion binds, as it does a large adsorbed molecule, far too high. The methods' agreement is therefore also counted without it."}], "members": [{"member": "Ge(100)-(2×1), with one F on each dimer atom; site 1; (*Ge)GeF₃; bond to *Ge (a back bond)", "note": "Its own record lists a doubt. Earlier steps left its group in a pit, and the value includes the relief of any strain there. It's to the lowest product found.", "r²SCAN+rVV10": 0.3, "HSE06-D3(BJ)": 0.11, "rev-vdW-DF2": 0.24, "RPBE": -0.69}, {"member": "Ge(110), with one F on each top Ge atom; site 1; (*Ge)GeF₃; bond to *Ge (a back bond)", "note": "Earlier steps left its group in a pit, and the value includes the relief of any strain there.", "r²SCAN+rVV10": -0.19, "HSE06-D3(BJ)": -0.46, "rev-vdW-DF2": -0.44, "RPBE": -1.64}, {"member": "Si(100)-(2×1), with one F on each dimer atom; site 1; (*Si)SiF₃; bond to *Si (a back bond)", "note": "Earlier steps left its group in a pit, and the value includes the relief of any strain there.", "r²SCAN+rVV10": -0.92, "CCSD(T) on a cluster": -1.09, "HSE06-D3(BJ)": -0.93, "rev-vdW-DF2": -0.9, "RPBE": -1.65, "ωB97M-V on a cluster": -1.08}, {"member": "Si(110), with one F on each top Si atom; site 1; (*Si)SiF₃; bond to *Si (a back bond)", "note": "Earlier steps left its group in a pit, and the value includes the relief of any strain there.", "r²SCAN+rVV10": -1.91, "HSE06-D3(BJ)": -1.96, "rev-vdW-DF2": -1.97, "RPBE": -3.16}, {"member": "Si(111), with one F on each top Si atom; site 1; (*Si)SiF₃; bond to *Si (a back bond)", "note": "Its own record lists a doubt. In the surface before the step F74 lies 2.4 Å under Si46, where it may not get directly from the gas. Earlier steps left its group in a pit, and the value includes the relief of any strain there. It's to the lowest product found. The path's own is -0.63 eV in r²SCAN+rVV10.", "r²SCAN+rVV10": -1.33, "HSE06-D3(BJ)": -1.35, "rev-vdW-DF2": -1.29, "RPBE": -1.93}], "agreement": {"margin": 0.03, "all methods but RPBE and CCSD(T) on a cluster and ωB97M-V on a cluster": {"on_each_member's_sign": {"agree": 5, "disagree": 0}, "on_each_pair's_order": {"agree": 10, "disagree": 0}}, "all methods": {"on_each_member's_sign": {"agree": 4, "disagree": 1}, "on_each_pair's_order": {"agree": 9, "disagree": 0, "too_close_to_tell": 1}}, "HSE06-D3(BJ) against r²SCAN+rVV10": {"on_each_member's_sign": {"agree": 5, "disagree": 0}, "on_each_pair's_order": {"agree": 10, "disagree": 0}, "mean_difference": -0.108, "mean_absolute_difference_as_percent_of_the_mean_size": 11.6, "mean_absolute_difference_in_changes_between_members_as_percent_of_their_mean_size": 12.4}, "rev-vdW-DF2 against r²SCAN+rVV10": {"on_each_member's_sign": {"agree": 5, "disagree": 0}, "on_each_pair's_order": {"agree": 10, "disagree": 0}, "mean_difference": -0.062, "mean_absolute_difference_as_percent_of_the_mean_size": 9.2, "mean_absolute_difference_in_changes_between_members_as_percent_of_their_mean_size": 11.9}, "RPBE against r²SCAN+rVV10": {"on_each_member's_sign": {"agree": 4, "disagree": 1}, "on_each_pair's_order": {"agree": 9, "disagree": 0, "too_close_to_tell": 1}, "mean_difference": -1.0, "mean_absolute_difference_as_percent_of_the_mean_size": 108.0, "mean_absolute_difference_in_changes_between_members_as_percent_of_their_mean_size": 39.9}}}]}